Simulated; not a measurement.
{"formula": "Ca2ZnMoO6", "space_group": "P2_1/c", "property": "relaxed structure and formation energy", "method": {"name": "r²SCAN", "program": "dft", "known_error": "On oxides and halides in our tests, it missed measured formation enthalpies by 0.07 eV per atom and volumes by 1% on average. Its competing phases and elements may have used any of our builds. Put on one zero, their energies agreed within 0.13 meV per atom in nine of ten, but about one magnetic run in fifty ended in another state."}, "notes": ["A learned potential took the relaxation's first steps, and DFT finished it. No distortion of lower symmetry was looked for, except any that an order of spins or orbitals brings, so the crystal may be unstable against one.", "The hull is built from a list of measured and predicted phases of these elements, in the same method. Most of those were relaxed by a learned potential and then loosely by DFT, which in a few left the potential's cell as it was.", "In our tests the cohesive energies of 22 transition metals missed by 0.4 eV per atom on average, and a compound carries its elements' errors in proportion.", "A label such as O1 counts that element's sites, in the structure's order.", "The formation energy is relative to fcc Ca, hcp Zn, bcc Mo and O₂ molecules.", "Our list of phases has no other structure of this formula, so none was compared.", "The gap in r²SCAN is typically 20 to 30% too narrow, by our tests."], "values": {"formation_energy_eV_per_atom": -2.592, "energy_above_hull_meV_per_atom": 33, "cohesive_energy_eV_per_atom": 5.42, "band_gap_eV": 2.65, "gap_is_direct": false, "least_direct_gap_eV": 2.67, "density_g_per_cm3": 4.84, "volume_Å3_per_atom": 11.57, "magnetic_order": "none", "dimensions_of_bonding": 3, "is_polar": false, "nearest_neighbours_Å": {"Mo–O": 1.92, "Zn–O": 2.07, "Ca–O": 2.32}, "neighbours": {"Ca": "8 O at 2.32 to 2.73 Å [1 more O at 3.17 Å]", "Zn": "6 O (2 at 2.07, 2 at 2.10 and 2 at 2.11 Å) [ZnO₆ octahedron]", "Mo": "6 O at 1.92 Å [MoO₆ octahedron]", "O1": "1 Mo at 1.92 Å, 1 Zn at 2.10 Å and 3 Ca (1 at 2.34, 1 at 2.59 and 1 at 2.66 Å)", "O2": "1 Mo at 1.92 Å, 1 Zn at 2.11 Å and 3 Ca (1 at 2.36, 1 at 2.55 and 1 at 2.73 Å)", "O3": "1 Mo at 1.92 Å, 1 Zn at 2.07 Å (Mo–O–Zn 149°) and 2 Ca at 2.32 and 2.38 Å"}, "shortest_distances_of_other_pairs_Å": {"Ca–Zn": 3.12, "Ca–Mo": 3.15, "Ca–Ca": 3.78, "Zn–Mo": 3.84}, "lowest_mixture_of_other_formulas": [{"formula": "Ca3MoO6", "space_group": "R-3", "share_of_atoms": 0.5, "formation_energy_eV_per_atom": -2.941, "structure_is_from": "Alexandria"}, {"formula": "CaMoO4", "space_group": "I4_1/a", "share_of_atoms": 0.3, "formation_energy_eV_per_atom": -2.755, "structure_is_from": "the Materials Project"}, {"formula": "ZnO", "space_group": "P6_3mc", "share_of_atoms": 0.2, "formation_energy_eV_per_atom": -1.636, "structure_is_from": "the Materials Project"}], "energy_above_that_mixture_meV_per_atom": 33}, "structure": {"cell": {"a": 5.393, "b": 5.59, "c": 9.36, "beta": 124.9}, "sites": [["Ca", "4e", 0.2341, 0.0569, 0.7476], ["Zn", "2a", 0, 0, 0], ["Mo", "2d", 0.5, 0, 0.5], ["O", "4e", 0.1667, 0.1906, 0.4546], ["O", "4e", 0.2618, 0.716, 0.4483], ["O", "4e", 0.3533, 0.03, 0.2599]], "relaxed_in": "r²SCAN", "before_relaxation": {"source": "a calculated one from the Alexandria database", "space_group": "P2_1/c", "cell": {"a": 5.465, "b": 5.673, "c": 9.493, "beta": 124.82}, "sites": [["Ca", "4e", 0.2329, 0.0573, 0.747], ["Zn", "2a", 0, 0, 0], ["Mo", "2d", 0.5, 0, 0.5], ["O", "4e", 0.1644, 0.1903, 0.4532], ["O", "4e", 0.2592, 0.7157, 0.4452], ["O", "4e", 0.358, 0.0336, 0.2602]]}}, "notes_on_the_results": {"notes": ["Through its 8 O, Ca shares faces with 1 Zn and 1 Mo, edges with 4 Ca, 2 Zn and 2 Mo, and corners with 6 Ca, 1 Zn and 1 Mo. Through its 6 O, Zn shares faces with 2 Ca, edges with 4 Ca, and corners with 2 Ca and 6 Mo. Through its 6 O, Mo shares faces with 2 Ca, edges with 4 Ca, and corners with 2 Ca and 6 Zn.", "No moments survive from a start with parallel spins.", "The band gap is indirect, from the zone-boundary point k = (0.5, 0, 0) to Γ. The least direct gap lies at the zone-boundary point k = (0.5, 0, 0). Here k is in the reciprocal axes of the conventional cell."]}, "run_times": {"relaxation_and_ground_state": ["The learned potential PET-MAD, first guess at the structure, which DFT may not use (20 atoms): 15 s on 4 vCPUs (AMD EPYC).", "r²SCAN single point (20 atoms, 36 k-points, spin-polarised): 15 s on 4 vCPUs (AMD EPYC).", "r²SCAN single point (20 atoms, 180 k-points): 14 s on 16 vCPUs (AMD EPYC).", "r²SCAN relaxation (20 atoms, 36 k-points, 5 steps): 10 s on 16 vCPUs (AMD EPYC).", "r²SCAN single point with band energies (20 atoms, 36 k-points, bands at 97 k-points): 12 s on 16 vCPUs (AMD EPYC).", "r²SCAN single point with band energies (20 atoms, 36 k-points, bands at 21 k-points): 13 s on 4 vCPUs (AMD EPYC).", "Together these used 12 vCPU-minutes."]}}